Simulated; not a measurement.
{"formula": "Cu2HgGeSeS3", "space_group": "Cm", "property": "point defect", "of": {"defect": "F on Se's site"}, "method": {"name": "HSE06 supercell at one k-point, with the atoms held where r²SCAN left them after a search in PBEsol, and corrected for its size", "program": "VASP 6.6.1, with our DFT code for the band gap and the permittivities, and pydefect 0.10.1 for the correction"}, "notes": ["Charges from +1 to −3 were calculated, in a supercell of 48 atoms whose images lie 10.3 Å apart. There, at one mean-value k-point, away from Γ, VASP relaxed 19 defect structures with PBEsol, and then, with r²SCAN, the best at each charge that the defect held. A relaxation stops, often at its first step in the second functional, once it is predicted to gain under 4 meV more in the first or 8 meV in the second, and that gain is counted. One that runs out of steps may have up to 50 meV left. The size correction (after Kumagai and Oba) uses a static permittivity of 12.9 to 16.3 by axis, from our DFT code's perturbation theory with r²SCAN. That functional gives this crystal a direct gap of only 0.24 eV, so the permittivity is a rough one, from a coarse k-mesh that avoids the points of high symmetry.", "VASP then ran HSE06 on three of the defect's structures and on the perfect cell, with the atoms held. Those are the states that were stable in r²SCAN or might become so, and the hybrid hasn't tested any other charge. The valence-band top is the perfect cell's highest level, moved by r²SCAN's step from its k-point to the true top, and the gap of 0.9 eV is HSE06's by our DFT code. These values leave out spin–orbit coupling, which hardly changes the ground state's gap.", "A shallow level's depth isn't the hybrid's own, since the model takes its mass and permittivity from the study in r²SCAN.", "The remaining notes are on the crystal's structure and ground state.", "r²SCAN puts Cu's and Ag's filled d levels too high, so such a compound's gap is typically 0.6 to 1.1 eV too narrow, and can close."], "caution": "Some of these results are doubtful; see the notes after them.", "structure": {"cell": {"a": 7.894, "b": 7.877, "c": 6.596, "beta": 126.21}, "sites": [["Cu", "4b", 0, 0.2351, 0], ["Hg", "2a", 0.4911, 0, 0.4839], ["Ge", "2a", 0.9815, 0, 0.4806], ["Se", "2a", 0.3548, 0, 0.7649], ["S", "2a", 0.8938, 0, 0.7505], ["S", "4b", 0.3546, 0.2751, 0.2156]], "relaxed_in": "r²SCAN", "starting_structure": "a calculated one from the Open Quantum Materials Database"}, "values": {"host_band_gap_eV": 0.94, "stable_charges": [1, 0], "transition_levels": [{"charges": "+1/0", "above_valence_band_eV": 0.94, "below_conduction_band_eV": 0.0, "kind": "shallow donor"}]}, "ground_state": {"method": "r²SCAN", "program": "our DFT code", "energy_above_hull_meV_per_atom": 24, "magnetic_order": "none"}, "notes_on_the_results": {"notes": ["As the Fermi level rises through the gap, the defect's charge goes from +1 to 0. (+1/0) is shallow: no deeper state of its electron was found, and a hydrogen-like model with a calculated band mass of 0.11 free-electron masses binds it by under 0.01 eV. No negative state was found to be stable in the gap (though the crossing (+1/−1) lies only 0.19 eV inside the conduction band).", "Counting from the valence-band top, the study from r²SCAN's energies, in the same gap, has (+1/−1) at 0.87 eV.", "At a charge of +1, it has 1 Ge at 1.78 Å, where Se had 1 Ge at 2.38 Å, 2 Cu at 2.44 Å and 1 Hg at 2.64 Å (of which 2 Cu are now 3.22 to 3.34 Å away and 1 Hg is now 3.15 Å away), and lies 0.7 Å off the site.", "With so narrow a gap in r²SCAN the bands are far from parabolic, so the band mass is rough, and so is a shallow level's depth. Only the nearest neighbours are listed, so longer bonds may be left out."], "on_the_method": {"known_error": "Twenty donors' levels were 0.13 eV from measured ones on average, but the eight deeper than 0.1 eV were 0.3 off and the worst 1.2."}}, "run_times": {"this_property": ["Our DFT code, r²SCAN single point (8 atoms, 60 k-points): 10 s on 4 vCPUs (AMD EPYC).", "Our DFT code, HSE06 single point with band energies, 2 runs (8 atoms, 100 k-points): 84 s (bands at 3 k-points) and 1.8 min (bands at 5 k-points) on 16 vCPUs (AMD EPYC).", "Our DFT code, HSE06 single point (8 atoms, 100 k-points): 56 s on 16 vCPUs (AMD EPYC).", "Our DFT code, r²SCAN single point with band energies (8 atoms, 128 k-points, bands at 4 k-points): 15 s on 4 vCPUs (AMD EPYC).", "Our DFT code, r²SCAN DFPT permittivity and Born charges with their ground state (8 atoms, 60 k-points): 2.8 min on 16 vCPUs (AMD EPYC).", "Our DFT code, r²SCAN DFPT Γ-point phonons with their ground state (8 atoms, 60 k-points): 13 min on 16 vCPUs (AMD EPYC).", "pydefect, finite-size charge corrections, 24 runs: 1 to 3 s each on 4 vCPUs, summing to 50 s.", "Its runs, timed or not, include those on the perfect crystal, and the semilocal search for the defect's structures."]}}